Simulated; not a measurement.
{"formula": "Ba8Ag2Ge", "space_group": "Cm", "property": "electric field gradients and quadrupole couplings", "method": {"name": "r²SCAN", "program": "dft", "known_error": "In our tests on 74 crystals, none a known magnet or with a U, 83 quadrupole couplings lay typically 10% from the measured ones, but small ones can be far off, and in four salts with nearly degenerate d orbitals Fe's Mössbauer splittings were mostly 1.6 to 3 times too large."}, "notes": ["The gradients are for atoms at rest. Vzz is the tensor's principal value of largest size. A coupling is the size of eQVzz/h, for the isotope's tabulated quadrupole moment Q (Stone, IAEA, INDC(NDS)-0833, 2021). A site's number counts its element's sites in the structure's order.", "The gradients are those of the magnetic state, whose order, uneven filling of the orbitals or slight distortion can give a site a gradient or an asymmetry that the structure's symmetry forbids. Where it makes a site's atoms differ, the largest is given. An NQR line leaves out the hyperfine field of that order, which would split it.", "The remaining notes are on the crystal's structure and ground state.", "r²SCAN can give a metal moments that are too large, or that the real one lacks, and can choose the wrong order."], "caution": "Some of these results are doubtful; see the notes after them.", "values": {"sites": {"Ba1": {"Vzz_1e21_V_per_m2": -3.32, "asymmetry": 0.03, "Vzz_axis": "towards a neighbouring Ge", "isotope": "137Ba", "quadrupole_coupling_size_MHz": 18.9, "highest_NQR_line_MHz": 9.47}, "Ba2": {"Vzz_1e21_V_per_m2": -5.91, "asymmetry": 0.88, "Vzz_axis": "at 48° to its shortest bond (to Ag)", "isotope": "137Ba", "quadrupole_coupling_size_MHz": 33.7, "highest_NQR_line_MHz": 18.9}, "Ba3": {"Vzz_1e21_V_per_m2": -9.9, "asymmetry": 0.47, "Vzz_axis": "towards a neighbouring Ge", "isotope": "137Ba", "quadrupole_coupling_size_MHz": 56.5, "highest_NQR_line_MHz": 29.3}, "Ba4": {"Vzz_1e21_V_per_m2": -6.25, "asymmetry": 0.83, "Vzz_axis": "towards a neighbouring Ge", "isotope": "137Ba", "quadrupole_coupling_size_MHz": 35.7, "highest_NQR_line_MHz": 19.8}, "Ba5": {"Vzz_1e21_V_per_m2": -8.94, "asymmetry": 0.34, "Vzz_axis": "towards a neighbouring Ag", "isotope": "137Ba", "quadrupole_coupling_size_MHz": 51.0, "highest_NQR_line_MHz": 26.0}, "Ag": {"Vzz_1e21_V_per_m2": -7.18, "asymmetry": 0.63}, "Ge": {"Vzz_1e21_V_per_m2": 2.77, "asymmetry": 0.41, "isotope": "73Ge", "quadrupole_coupling_size_MHz": 13.1, "highest_NQR_line_MHz": 2.16}}}, "structure": {"cell": {"a": 10.02, "b": 14.63, "c": 7.839, "beta": 109.59}, "sites": [["Ba", "2a", 0, 0, 0], ["Ba", "2a", 0.305, 0, 0.613], ["Ba", "4b", 0.1436, 0.309, 0.7898], ["Ba", "4b", 0.3594, 0.369, 0.3922], ["Ba", "4b", 0.4432, 0.1342, 0.167], ["Ag", "4b", 0.1597, 0.1798, 0.3097], ["Ge", "2a", 0.6609, 0, 0.0361]], "relaxed_in": "r²SCAN", "starting_structure": "a calculated one from the Alexandria database"}, "ground_state": {"method": "r²SCAN", "program": "dft", "energy_above_hull_meV_per_atom": 78, "magnetic_order": "ferromagnetic", "kind_of_order_is_decided_in_this_method": false}, "notes_on_the_results": {"notes": ["At Ag and Ge, a coarser mesh of k-points may change the gradient by up to a quarter, or by 0.04 × 10²¹ V/m² where it is small.", "Where the asymmetry is near 1, Vzz's sign and axis say little.", "The remaining notes are on the crystal's structure and ground state.", "The magnetic order is undecided, since a rougher run with opposed spins, which are slight within the atomic spheres, ended near or below parallel spins and wasn't followed up."]}, "run_times": {"this_property": ["r²SCAN single point with electric field gradients, with its SCF unconverged (11 atoms, 392 k-points, spin-polarised): 14 min on 16 vCPUs (Intel Xeon).", "r²SCAN single point with electric field gradients (11 atoms, 392 k-points, spin-polarised): 24 min on 32 vCPUs (Intel Xeon).", "r²SCAN single point with electric field gradients (11 atoms, 160 k-points, spin-polarised): 11 min on 16 vCPUs (AMD EPYC).", "Together these used 19 vCPU-hours."]}}